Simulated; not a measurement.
{"formula": "ZnMn2O4", "space_group": "I4_1/amd", "property": "effective masses", "method": {"name": "r²SCAN+U without spin–orbit coupling or phonons, as the bare bands' conductivity masses, averaged over each edge's carriers at 300 K", "program": "The DFT code and BoltzTraP2 26.3.1", "known_error": "We have no test on magnets, whose masses depend strongly on the functional and the U."}, "notes": ["A carrier's mass is the harmonic mean over directions.", "The distance to the next band is the least at one k-point, among the states within 0.1 eV of the edge.", "The masses are averaged over magnetic domains.", "The moments are held in their order, which a real crystal may have lost at 300 K. Another order, even of nearly the same energy, can halve or double a heavy mass.", "These masses can depend strongly on the U, and with the same U two codes differed by a quarter in one of our tests. Real carriers in such a crystal may hop as small polarons, which are left out.", "Coordinates of k are in the reciprocal axes of the conventional cell.", "The remaining notes are on the crystal's structure and ground state.", "In our tests on oxides, the gap in r²SCAN with a U missed measured ones by 0.5 eV on average, and was about as often too wide as too narrow.", "r²SCAN+U can choose the wrong magnetic order, or give one to a crystal that really has none."], "caution": "Some of these results are doubtful; see the notes after them.", "values": {"electron_mass_mₑ": 1.2, "electron_masses_by_direction_mₑ": {"in the ab plane": 0.95, "along c": 3.2}, "electron_density_of_states_mass_mₑ": 2.1, "effective_density_of_conduction_states_at_300_K_per_cm3": 7.4e+19, "conduction_bottom_at": "near k = (0.48, 0.48, 0.55)", "distance_to_the_next_conduction_band_of_its_spin_eV": 0.08, "hole_mass_mₑ": 2.2, "hole_masses_by_direction_mₑ": {"in the ab plane": 4.5, "along c": 1.1}, "hole_density_of_states_mass_mₑ": 5.1, "effective_density_of_valence_states_at_300_K_per_cm3": 2.9e+20, "valence_top_at": "near k = (0.33, 0.33, 0.44)", "distance_to_the_next_valence_band_of_its_spin_eV": 0.12}, "structure": {"origin_choice": 2, "cell": {"a": 5.721, "c": 9.265}, "sites": [["Zn", "4a", 0, 0.75, 0.125], ["Mn", "8d", 0, 0, 0.5], ["O", "16h", 0, 0.0237, 0.2546]], "relaxed_in": "r²SCAN+U (U = 1.7 eV on Mn)", "starting_structure": "a calculated one from the Materials Project"}, "ground_state": {"method": "r²SCAN+U", "program": "dft", "energy_above_hull_meV_per_atom": 0, "magnetic_order": "antiferromagnetic"}, "notes_on_the_results": {"notes": ["The valence band comes within 0.02 eV of its top at a point near k = (0.29, 0.29, 0.4) too.", "HSE06 puts the conduction bottom near k = (0.5, 0.5, 0.29), so the electrons' masses may differ from these.", "The gap of these bands, 1.48 eV, is well under HSE06's, 2.93, but HSE06 can overstate the gaps of such compounds, so either may be the nearer.", "The remaining notes are on the crystal's structure and ground state.", "The crystal's relaxation began in space group C2/m with 14 atoms in the primitive cell, and ended within 0.03 Å of the higher symmetry of space group I4_1/amd.", "In its magnetic order, a distortion strains the crystal by up to 0.4%, which is averaged out in the structure that is given."]}, "run_times": {"this_property": ["r²SCAN+U single point with band energies, 6 runs (14 atoms, 245 k-points, spin-polarised): from 9 s (bands at 2 k-points) to 35 s (bands at 320 k-points) on 16 vCPUs (AMD EPYC), summing to 2.4 min.", "BoltzTraP2, band interpolation and Boltzmann transport (14 atoms, 8 bands, 609 irreducible k-points): 9 s on 4 vCPUs (AMD EPYC).", "Together these used 40 vCPU-minutes."]}}